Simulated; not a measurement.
{"formula": "MnSb", "space_group": "Pmma", "property": "orbital make-up of the electronic states", "method": {"name": "r²SCAN, with Löwdin's projections of the states", "program": "our DFT code", "known_error": "In our tests on 61 crystals, our DFT code and VASP agreed within 0.05 eV on a centre and 1 point on a share nine times in ten, but another choice of orbitals often changes a share by 10 to 60% of itself, and typically moves a centre by 0.1 eV, or by 0.3 for an early metal's d and 0.7 for a metal's p."}, "notes": ["Our DFT code projects the states on free atoms' orbitals, made orthogonal by Löwdin's method, and our own script averages over energy, so counts and shares are approximate.", "A shell's centre is the mean energy of the middle 80% of its filled states, over all its element's atoms, and its marks are the means around their 10% and 90% points. Its count includes its share of the bonds, so a formally empty shell has one too.", "Energies are from the Fermi level, and states are counted down to −12 eV, or −17 for Sb 5s and Sb 5p. A shell may have gaps between its marks, so its centre is a mean and needn't be a level. Weight in a distant band can pull a mark far out, and the centre too.", "Densities of states are of both spins, and are converged to about 5%, except beside narrow peaks and in dips. Those at the Fermi level are averaged over about 0.1 eV, so beside a steep edge they take in its tail.", "The rest of the states lies in shells that aren't named, such as most elements' outer s, or in no orbital, as between the atoms. Most metals' empty p shells aren't projected on, so their neighbours' counts and shares take in part of that weight.", "These states are calculated without spin–orbit coupling, which would split Sb 5p.", "The remaining notes are on the crystal's structure and ground state.", "r²SCAN can give a metal moments that are too large, or that the real one lacks, and can choose the wrong order.", "r²SCAN's large moments on Mn made several metals' volumes over 5% too large in our tests."], "values": {"filled_shells": {"Mn 3d": {"electrons_per_atom": 5.6, "centre_eV": -3.29, "lower_mark_eV": -4.6, "upper_mark_eV": -1.3}, "Sb 5s": {"electrons_per_atom": 1.8, "centre_eV": -9.47, "lower_mark_eV": -11.1, "upper_mark_eV": -4.5}, "Sb 5p": {"electrons_per_atom": 3.7, "centre_eV": -3.09, "lower_mark_eV": -5.9, "upper_mark_eV": -0.9}}, "states_at_the_fermi_level_per_eV_per_atom": 0.47, "mean_states_per_eV_per_atom_in_ranges_from_the_fermi_level": {"−1.5 to 0 eV": 0.51, "−0.3 to 0 eV": 0.41, "0 to 0.3 eV": 0.55, "0 to 1.5 eV": 0.76}, "shares_at_the_fermi_level_percent": {"Mn 3d": 55, "Sb 5p": 31, "Sb 5s": 3, "the rest": 11}, "states_at_the_fermi_level_per_eV_per_atom_of_its_element": {"Mn 3d": 0.51, "Sb 5s": 0.026, "Sb 5p": 0.29}}, "structure": {"cell": {"a": 5.456, "b": 4.284, "c": 7.549}, "sites": [["Mn", "2a", 0, 0, 0], ["Mn", "2f", 0.25, 0.5, 0.1919], ["Sb", "2e", 0.25, 0, 0.4037], ["Sb", "2f", 0.25, 0.5, 0.8219]], "relaxed_in": "r²SCAN", "starting_structure": "a calculated one from the Open Quantum Materials Database"}, "ground_state": {"method": "r²SCAN", "program": "our DFT code", "energy_above_hull_meV_per_atom": 137, "magnetic_order": "antiferromagnetic"}, "notes_on_the_results": {"notes": ["Within 1.5 eV of the Fermi level the density of states, per eV and atom and averaged over about 0.1 eV, is highest (1.25) at +1.35 eV. Within 1.5 eV of the Fermi level it is lowest (0.39) at −0.30 eV.", "The remaining notes are on the crystal's structure and ground state.", "The crystal lies 137 meV per atom above another structure of this formula, in space group P6_3/mmc."]}, "run_times": {"this_property": ["Our DFT code, r²SCAN single point with density of states (16 atoms, 168 k-points, 900-point k-mesh for the density of states, spin-polarised): 1.7 min on 16 vCPUs (Intel Xeon)."]}}